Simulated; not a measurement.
{"material": "amorphous Ge₄₉Sb₇Se₂₂Te₂₂", "family": "selector and phase-change alloys", "design": {"base": "Ge", "second": "Te", "second_percent": 22, "third": "Se", "third_percent": 22, "fourth": "Sb", "fourth_percent": 7}, "nominal_atomic_percent": {"Ge": 49.0, "Sb": 7.0, "Se": 22.0, "Te": 22.0}, "method": "One cell of this glass, which learned potentials quenched from the melt and DFT then relaxed. One cell's values scatter about the glass's. The melts were cooled under a load, which was chosen to bring six trial glasses near their measured densities. So fast a quench leaves more disorder than a real glass has, and the composition may really crystallise or unmix. VASP then calculated the cells in r²SCAN+rVV10 at one k-point, without spin. A cell counts as relaxed if no force is over 0.15 eV/Å. A learned potential proposes how the ions follow a strain or a field, and directions in which it slides are pinned. That can leave one cell's modulus a fifth too high. The moduli are Voigt's averages, an upper bound. Neighbours are counted within 0.4 Å of the sum of their covalent radii but not across four-membered rings, and their means are over the atoms. The mean bond length averages each kind of bond's median. The formation energy is from the elements' crystals and molecules, whose runs had their own cutoff and k-meshes, with no correction. The electrons' responses are plain r²SCAN's. The spectrum is of independent electrons on a finer mesh, with the empty bands raised by HSE06's shift. Tauc's line is fitted where α is 100,000 to 400,000 per cm. The index is at 1550 nm, from that spectrum alone. The index leaves out the defects' absorption, below the Tauc gap or under 0.25 eV in r²SCAN. A nearly gapless cell's index can be a fifth from the others'.", "check_against_measurements": {"summary": "Against measurements on chalcogenide films and glasses, this method's mean error, and its root-mean-square error in a change, were: density 3% low and 4% (32 cases, and 1 with no value); Young's modulus 14% low and 20% (32 cases); index 7% high and 11% (18 cases); dielectric constant κ 4% high and 24% (8 cases, and 2 with no value); Tauc gap 22% low and 29% (27 cases). Over amorphous materials of all sorts, they were 1% high and 2% for 50 bond lengths, and 1% high and 13% for 53 coordination numbers. Between like materials the Tauc gap did no better than predicting no change. There were too few cases to judge dielectric constant κ. No formation energy or thermal conductivity was compared.", "properties": {"density": {"bar": "met", "least_change_taken_as_resolved": "10%"}, "Young's modulus": {"bar": "missed, with an error in a change of 20%, against a bar of 13% and 44% for predicting no change", "least_change_taken_as_resolved": "22%"}, "refractive index": {"bar": "missed, with an error in a change of 11%, against a bar of 3.5% and 22% for predicting no change", "least_change_taken_as_resolved": "13%"}, "mean bond length": {"bar": "missed, with an error in a change of 2.7% among films, against a bar of 2% and 22% for predicting no change", "least_change_taken_as_resolved": "4%"}, "mean coordination number": {"bar": "missed, with an error in a change of 13% (15% among films), against a bar of 10% and 69% for predicting no change", "least_change_taken_as_resolved": "17%"}}, "failed": {"Tauc gap, between like materials": "an error in a change of 29%, against a bar of 9% and 24% for predicting no change"}}, "doubts": ["Its gap in r²SCAN is under 0.25 eV on the spectrum's finer mesh, and defect levels often inflate such a cell's ε∞, which here is 14.7."], "atoms_in_the_cell": {"Ge": 49, "Sb": 8, "Se": 22, "Te": 22}, "density_g_per_cm3": 5.137, "youngs_modulus_gpa": 29.839, "mean_coordination": 3.03, "mean_bond_length_angstrom": 2.574, "formation_energy_ev_per_atom": -0.001, "static_dielectric_constant": 20.785, "refractive_index": 4.267, "tauc_gap_ev": 0.534, "bulk_modulus_gpa": 21.014, "shear_modulus_gpa": 11.81, "electronic_dielectric_constant": 14.679, "hse06_gap_between_levels_at_gamma_ev": 0.656, "failures": [], "structure_from_the_learned_potential": {"cubic_cell_side_angstrom": 14.354, "positions_angstrom": {"Ge": [[6.559, 9.495, 11.476], [9.706, 9.759, 9.459], [5.906, 6.033, 4.254], [9.048, 13.167, 11.685], [2.932, 11.04, 13.601], [13.369, 10.563, 0.48], [2.011, 11.879, 7.826], [8.969, 9.428, 11.816], [13.259, 5.649, 13.673], [8.039, 8.978, 7.756], [0.401, 9.517, 9.856], [10.919, 5.941, 9.173], [12.649, 6.236, 2.756], [10.897, 8.137, 2.115], [0.523, 5.938, 10.111], [9.771, 5.516, 11.326], [4.845, 4.666, 0.849], [5.687, 13.342, 3.225], [11.569, 12.943, 4.324], [1.396, 11.348, 1.115], [10.322, 12.173, 9.713], [0.618, 9.515, 4.654], [0.836, 3.922, 13.044], [9.582, 7.335, 12.911], [9.504, 13.871, 8.089], [11.453, 0.945, 4.965], [5.367, 8.276, 13.251], [6.147, 5.901, 13.299], [13.501, 1.74, 3.806], [1.228, 4.422, 2.689], [9.56, 7.656, 6.138], [12.79, 12.584, 9.456], [4.691, 1.73, 6.688], [9.152, 2.201, 10.226], [9.052, 3.571, 0.176], [7.669, 0.16, 4.292], [9.604, 1.524, 3.44], [2.254, 1.513, 9.19], [3.021, 4.886, 6.681], [8.601, 12.914, 6.033], [6.961, 3.852, 3.788], [10.829, 13.009, 1.95], [3.371, 13.832, 4.295], [14.242, 14.056, 2.519], [2.304, 12.222, 11.477], [13.31, 0.457, 8.585], [0.059, 2.024, 10.154], [5.3, 11.561, 14.066], [3.588, 11.286, 4.404]], "Sb": [[10.406, 11.263, 13.062], [1.166, 6.772, 4.957], [7.145, 4.835, 10.937], [6.165, 10.716, 3.942], [4.192, 3.253, 8.807], [0.664, 2.832, 5.753], [1.172, 0.301, 7.063], [11.124, 1.607, 7.574]], "Se": [[6.218, 9.586, 0.736], [6.163, 2.836, 1.778], [2.751, 10.024, 6.305], [7.635, 0.53, 9.144], [12.864, 13.115, 0.68], [11.554, 7.941, 14.064], [5.947, 13.574, 0.796], [4.597, 13.738, 6.539], [12.765, 9.67, 2.712], [1.99, 13.68, 1.492], [2.409, 9.836, 2.812], [5.086, 6.216, 6.44], [0.078, 1.688, 12.494], [10.226, 11.298, 5.314], [13.924, 11.0, 7.917], [2.817, 10.544, 9.816], [6.014, 11.807, 11.775], [10.065, 0.838, 1.221], [13.651, 7.143, 11.751], [8.192, 6.155, 0.253], [0.646, 6.762, 2.094], [4.26, 6.311, 2.527]], "Te": [[3.623, 0.029, 10.84], [13.038, 3.552, 1.94], [3.337, 2.865, 4.678], [9.254, 11.095, 1.26], [12.859, 6.08, 5.386], [7.944, 7.55, 3.948], [5.968, 8.282, 9.244], [14.045, 12.218, 11.735], [10.993, 0.612, 11.448], [13.177, 4.202, 9.076], [11.231, 3.914, 12.75], [9.063, 5.374, 7.461], [14.129, 12.481, 4.581], [2.796, 8.51, 13.036], [7.178, 2.229, 5.918], [7.443, 2.461, 12.444], [6.744, 11.19, 6.782], [2.577, 4.847, 11.278], [11.763, 8.388, 8.667], [9.512, 4.164, 3.44], [1.48, 7.463, 8.25], [2.587, 3.172, 0.575]]}}, "structure_relaxed_by_dft": {"cubic_cell_side_angstrom": 14.316, "positions_angstrom": {"Ge": [[6.493, 9.561, 11.357], [9.719, 9.681, 9.315], [5.864, 5.935, 4.349], [8.97, 13.098, 11.601], [2.944, 11.091, 13.577], [13.43, 10.515, 0.461], [2.157, 11.948, 7.798], [8.914, 9.402, 11.665], [13.144, 5.715, 13.804], [8.066, 8.883, 7.63], [0.629, 9.575, 9.956], [11.004, 5.957, 9.14], [12.567, 6.26, 2.786], [10.612, 8.513, 2.062], [0.559, 6.013, 10.209], [9.811, 5.454, 11.248], [4.799, 4.666, 0.97], [5.649, 13.326, 3.238], [11.589, 12.865, 4.354], [1.451, 11.31, 1.176], [10.314, 12.094, 9.66], [0.827, 9.347, 4.873], [0.795, 3.975, 13.16], [9.455, 7.293, 12.787], [9.469, 13.797, 8.04], [11.395, 0.909, 4.927], [5.325, 8.196, 13.055], [5.894, 5.725, 12.927], [13.456, 1.707, 3.782], [1.158, 4.271, 2.635], [9.643, 7.661, 5.986], [12.786, 12.483, 9.402], [4.618, 1.689, 6.819], [9.01, 2.169, 10.075], [8.804, 3.637, 0.083], [7.62, 0.17, 4.304], [9.552, 1.483, 3.417], [2.119, 1.665, 9.234], [3.074, 4.9, 6.758], [8.584, 12.845, 5.977], [6.872, 3.747, 3.792], [10.877, 12.918, 1.966], [3.349, 13.771, 4.393], [14.241, 14.011, 2.524], [2.311, 12.347, 11.489], [13.192, 0.434, 8.555], [14.186, 2.006, 10.227], [5.314, 11.548, 14.012], [3.674, 11.199, 4.354]], "Sb": [[10.409, 11.204, 12.93], [1.483, 6.646, 4.723], [7.242, 4.882, 10.595], [6.297, 10.699, 3.831], [4.125, 3.342, 8.941], [0.632, 2.911, 5.701], [1.1, 0.404, 7.062], [11.031, 1.605, 7.496]], "Se": [[6.166, 9.504, 0.62], [5.966, 2.591, 1.944], [2.947, 9.977, 6.346], [7.533, 0.393, 9.085], [12.884, 13.043, 0.639], [11.368, 7.927, 14.064], [5.9, 13.584, 0.812], [4.629, 13.623, 6.618], [12.686, 9.696, 2.67], [2.062, 13.649, 1.557], [2.437, 9.733, 2.824], [5.324, 5.925, 6.64], [14.159, 1.798, 12.576], [10.211, 11.196, 5.3], [14.006, 10.923, 7.935], [2.948, 10.675, 9.84], [6.027, 11.921, 11.72], [10.055, 0.734, 1.213], [13.501, 7.135, 11.806], [7.945, 6.141, 0.045], [0.672, 6.667, 2.064], [4.094, 6.342, 2.842]], "Te": [[3.555, 0.26, 10.894], [12.915, 3.475, 1.927], [3.323, 2.798, 4.716], [9.202, 11.056, 1.218], [13.033, 6.204, 5.402], [7.92, 7.409, 3.889], [5.935, 8.305, 9.113], [13.995, 12.213, 11.709], [10.919, 0.639, 11.304], [13.318, 4.26, 8.95], [11.152, 3.894, 12.84], [9.243, 5.366, 7.344], [14.14, 12.446, 4.611], [2.732, 8.562, 12.976], [7.124, 2.204, 5.991], [7.259, 2.56, 12.246], [6.733, 11.115, 6.694], [2.563, 4.866, 11.374], [11.878, 8.367, 8.597], [9.429, 4.099, 3.365], [1.619, 7.498, 8.374], [2.585, 3.042, 0.574]]}}, "run_times": ["melt and quench on a learned NEP in LAMMPS, and an anneal on PET-MAD-S 1.6, 6 runs (99 to 101 atoms): 691 to 1,623 s each on 4 vCPUs (AMD EPYC, Intel Xeon).", "r²SCAN+rVV10 relaxation in VASP, 6 runs (99 to 101 atoms): 307 to 1,176 s each on 16 vCPUs (AMD EPYC, Intel Xeon).", "r²SCAN response to a field in VASP, 3 runs (99 to 101 atoms): 3,319 to 5,320 s each on 16 vCPUs (AMD EPYC).", "r²SCAN+rVV10 force constants in VASP, 3 runs (99 to 101 atoms): 581 to 752 s each on 16 vCPUs (AMD EPYC).", "r²SCAN+rVV10 elastic constants in VASP, 6 runs (99 to 101 atoms): 579 to 1,369 s each on 16 vCPUs (AMD EPYC, Intel Xeon).", "HSE06 levels in VASP, 4 runs (99 to 101 atoms): 213 to 296 s each on 16 vCPUs (AMD EPYC, Intel Xeon).", "r²SCAN optical spectrum in VASP, 4 runs (99 to 101 atoms): 375 to 764 s each on 16 vCPUs (AMD EPYC, Intel Xeon).", "r²SCAN response to a field in VASP, with no result: 96 s on 16 vCPUs (AMD EPYC)."]}